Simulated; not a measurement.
{"formula": "Cs5TlCl6", "space_group": "C2/m", "property": "refractive index and optical absorption", "method": {"name": "r²SCAN+rVV10 by independent particles, moved to HSE06's gap, without excitons, local fields, phonons or spin–orbit coupling", "program": "dft", "known_error": "In our tests on 54 crystals with direct gaps over 1.2 eV, it missed the refractive index measured below the gap by 3% on average, while Abbe numbers were about a quarter too high, and absorption near the edge was often only half the measured."}, "notes": ["The onsets share the error of HSE06's gap. In our tests on ten halides of Tl or Pb, HSE06 without spin–orbit coupling missed the measured gap by 0.3 eV on average, either way.", "In our tests on five halides of Tl or Pb, HSE06's gap with the coupling was 0.4 to 1.0 eV narrower than the measured one.", "Coordinates of k are in the reciprocal axes of the conventional cell.", "The remaining notes are on the crystal's structure and ground state.", "Without spin–orbit coupling, the gap in r²SCAN+rVV10 of a halide of Tl or Pb is typically about 10% too narrow.", "With spin–orbit coupling a gap in r²SCAN+rVV10 is usually too narrow, so it needn't be nearer the real one than the gap without."], "caution": "Some of these results are doubtful; see the notes after them.", "structure": {"cell": {"a": 8.364, "b": 14.477, "c": 8.352, "beta": 109.53}, "sites": [["Cs", "2a", 0, 0, 0], ["Cs", "4g", 0, 0.3303, 0], ["Cs", "4h", 0, 0.1657, 0.5], ["Tl", "2d", 0, 0.5, 0.5], ["Cl", "4i", 0.2633, 0, 0.7444], ["Cl", "8j", 0.2394, 0.3406, 0.7409]], "relaxed_in": "r²SCAN+rVV10", "starting_structure": "a calculated one from the Alexandria database"}, "values": {"refractive_index_at_long_wavelengths": 1.65, "electronic_permittivity": 2.74, "refractive_index_at_589_nm": 1.68, "birefringence_at_long_wavelengths": 0.001, "birefringence_at_589_nm": 0.001, "abbe_number": 36, "onset_of_direct_absorption_at_1_per_μm_eV": 5.68, "onset_above_band_gap_eV": 0.01, "onset_of_direct_absorption_at_10_per_μm_eV": 5.77, "direct_absorption_at_589_nm_per_μm": 0, "efficiency_of_an_ideal_solar_cell_0.5_μm_thick_by_direct_absorption_percent": 0.0}, "ground_state": {"method": "r²SCAN+rVV10", "program": "dft", "energy_above_hull_meV_per_atom": 44, "magnetic_order": "none"}, "notes_on_the_results": {"notes": ["Every transition is moved up by 0.65 eV, which makes the least direct gap 5.68 eV, as in HSE06. That is also its band gap.", "The transition across r²SCAN+rVV10's least direct gap, at the zone-boundary point k = (0, 0, 0.5), is allowed: its Kane energy 2|p|²/m is 1.75 eV, as a mean over polarisations.", "The polarisations' onsets lie close together: their spread, from where one reaches 1 per μm to where all do, is 0.08 eV.", "Up to 13 eV, the mean ε₂, smoothed by 0.1 eV, has peaks of 2.1 at 6.1 eV, 4.2 at 6.9 eV and 3.3 at 10.1 eV.", "Spin–orbit coupling, which is left out, narrows the least direct gap by 0.45 eV, and may move the onsets by as much."]}, "run_times": {"this_property": ["HSE06 single point with band energies (12 atoms, 18 k-points, bands at 8 k-points): 13 s on 16 vCPUs (AMD EPYC).", "r²SCAN+rVV10 single point with independent-particle optics (12 atoms, 36 k-points, 130 bands, k·p interpolation between the k-points): 71 s on 4 vCPUs (Intel Xeon).", "r²SCAN+rVV10 single point with independent-particle optics (12 atoms, 36 k-points, 1 k-point for the optics, 42 empty bands): 45 s on 4 vCPUs (Intel Xeon).", "Together these used 11 vCPU-minutes."]}}